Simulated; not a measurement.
{"formula": "SrCaCu2O4", "space_group": "I4/mmm", "property": "altermagnetism and spin splitting", "method": {"name": "r²SCAN+U (U = 3 eV on Cu)", "program": "dft", "known_error": "Its classing of a given order agreed with a second analysis for all 137 antiferromagnets in our tests, so it is as sure as the calculated order and structure."}, "notes": ["The remaining notes are on the crystal's structure and ground state.", "In our tests on ten oxides and oxychlorides of divalent Cu, the gap in r²SCAN with a U missed measured ones by 0.4 eV on average, and was from 1.0 too narrow to 0.4 too wide.", "r²SCAN+U can choose the wrong magnetic order, or give one to a crystal that really has none."], "caution": "The crystal's structure or ground state is in some doubt; see the notes after the results.", "values": {"is_altermagnet": false, "largest_spin_moment_within_a_sphere_μB": 0.54}, "structure": {"cell": {"a": 5.501, "c": 6.604}, "sites": [["Sr", "2a", 0, 0, 0], ["Ca", "2b", 0, 0, 0.5], ["Cu", "4d", 0, 0.5, 0.25], ["O", "8f", 0.25, 0.25, 0.25]], "relaxed_in": "r²SCAN+U (U = 3 eV on Cu)", "starting_structure": "a calculated one from the Alexandria database"}, "ground_state": {"method": "r²SCAN+U", "program": "dft", "energy_above_hull_meV_per_atom": 29, "magnetic_order": "antiferromagnetic"}, "notes_on_the_results": {"notes": ["In the calculated order, spins are opposed in all of the Cu–Cu pairs at 3.30 Å and in all at 3.89 Å. The real crystal's pattern can be another.", "It isn't an altermagnet, since an inversion takes one spin's atoms to the other's, which makes the two spins' bands the same at every k-point. None of the orders that were searched is one.", "The remaining notes are on the crystal's structure and ground state.", "In rougher runs, whose k-points may differ, another magnetic order has nearly the lowest one's energy, and a gap in r²SCAN+U that is about 0.4 eV narrower."]}}